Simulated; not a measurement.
{"material": "amorphous SiO₂/largely crystalline HfO₂ with an oxide layer of 75% Ba and 25% Ag", "family": "dipole layers between amorphous silica and largely crystalline hafnia", "design": {"dopant": "Ba", "codopant": "Ag", "share": 25}, "added_cations_1e14_per_cm2": {"Ag": 1.81, "Ba": 5.44}, "method": "Learned potentials made this structure. NEP89 quenched the two films, and PET-MAD relaxed them, and then, with every mass set to 25 u, melted the middle of the stack at 5000 K, held it at 3200 K for 4.5 ps, cooled it to 1400 K in 9 ps and then to 100 K, and relaxed it. r²SCAN at 500 eV (PAW, Γ point, dipole correction) then relaxed it for up to 12 steps, towards 0.12 eV/Å. Atoms tagged 0 stayed where the potentials put them, and those tagged 2 moved as one body. The undoped stacks' and crystalline oxides' values were calculated beforehand in the DFT code, with the same PAW files. A threshold shift is the vacuum step of a blank, which is the same stack with a layer of HfO₂, less this stack's.", "check_against_measurements": "This method missed its check: for six elements, differences between mean shifts were 0.32 V off, where 0.25 was allowed and predicting no change gives 0.44. That supports a large change's direction, and not its size. The other quantities are unchecked. No measured shift was compared for Ag. No measured shift was compared for Ba.", "limits": "There is no silicon channel, gate metal or fixed charge, and the layer was put at the interface by hand. The potentials have no explicit long-range electrostatics. PET-MAD's energies favour large dipoles more than r²SCAN's do, so it probably exaggerates differences between layers. The slab's free faces can set its gap. The melt's height is fixed by an assumed volume for each oxide, which the added thickness mostly repeats.", "note": "This is one small glass. Its step scatters from glass to glass by 0.6 to 1.2 V, depending on the layer, so only the mean of many is a prediction. A state's shares are as the DFT code divides it among the atoms, and another division would give other shares.", "zero_of_the_shifts": "The blank only adds HfO₂ to HfO₂, which should shift nothing, yet its vacuum step lies 0.26 ± 0.05 V from that of the stack with no layer, for an unknown cause. So the zero of these shifts is unsure by about that much, and those from the blank were mostly more negative than the measured ones.", "threshold_shift_of_all_cells_V": {"mean": -1.365, "standard_error": 0.095, "cells": 126, "mean_from_the_stack_with_no_layer": -1.102}, "r2SCAN": {"vacuum_step_hafnia_less_silica_eV": 1.884, "slab_gap_eV": 2.359, "highest_filled_state_shares": {"Si": 0.0, "O": 0.46, "Hf": 0.03, "Ba": 0.0, "Ag": 0.51}, "lowest_empty_state_shares": {"Si": 0.24, "O": 0.71, "Hf": 0.0, "Ba": 0.04, "Ag": 0.0}, "threshold_shift_V": -3.393, "largest_force_left_eV_per_angstrom": 0.042, "dopants": {"Ag": {"effective_coordination_number": 4.62, "oxygen_bond_angstrom": 2.44, "share_of_its_oxygens_on_Si": 0.2, "share_of_its_oxygens_on_Hf": 0.8}, "Ba": {"effective_coordination_number": 3.97, "oxygen_bond_angstrom": 2.571, "share_of_its_oxygens_on_Si": 0.62, "share_of_its_oxygens_on_Hf": 0.38}}, "Si_O_Si_bridges": 44, "oxygens_on_one_Si": 8, "O_O_bonds": 0}, "structure_from_the_learned_potentials": {"cell_angstrom": [10.5, 10.5, 30.0], "elements": "Si O O O O O O Si O Si O O Si O Si Si O O O O O O O Si O Si Si Si O Si O O Si O Si O O O Si Si O O O O O O Si Si O O O O O O Si Si O O O O O Si Si O O O O Si O Si O Si O Hf Hf O Hf Hf Hf O O Hf Hf O O Hf Hf O Hf O O O O O O O Hf O Hf Hf O O O Hf O O O O O O Hf O O Hf O O O Hf O O O Hf O O O Hf O Hf O O O O O O O Hf Hf O Hf Hf O O O O Ba Ba O Ba Ba O Ba Ba Ag O O O O O Ag", "tags": "000101010101000101100110101010011100000101101001111000110010110010111110122221212221221211212122211112212211221111111222222112211121212112212111111111111111111", "positions_angstrom": [[4.192, 7.309, 6.549], [10.113, 2.678, 7.225], [5.676, 0.878, 5.427], [3.72, 4.23, 12.057], [7.445, 2.252, 6.933], [4.755, 6.623, 12.46], [2.158, 2.069, 6.704], [9.004, 5.75, 14.362], [2.629, 6.923, 6.322], [4.633, 1.794, 14.211], [1.363, 6.406, 8.65], [2.414, 6.201, 11.113], [7.486, 5.762, 8.884], [6.693, 7.176, 8.77], [5.198, 10.013, 6.246], [8.283, 0.34, 10.121], [8.448, 8.192, 6.683], [7.772, 5.301, 10.386], [9.295, 4.058, 14.341], [10.499, 6.681, 6.282], [5.989, 3.708, 5.559], [2.208, 2.243, 11.298], [1.14, 8.374, 10.379], [3.377, 1.341, 7.499], [6.115, 9.026, 12.71], [1.363, 6.176, 7.022], [9.214, 0.321, 13.025], [5.959, 2.256, 6.309], [5.497, 3.086, 14.463], [1.162, 3.162, 7.385], [6.44, 9.789, 7.267], [7.663, 5.925, 15.233], [1.173, 6.791, 10.257], [9.247, 0.058, 11.395], [8.837, 1.728, 7.53], [5.156, 6.067, 6.19], [8.263, 9.516, 9.086], [6.666, 4.734, 7.93], [5.213, 7.354, 9.387], [10.122, 3.347, 13.139], [4.788, 8.552, 5.643], [5.122, 0.969, 12.847], [4.771, 5.879, 10.006], [4.737, 2.256, 7.41], [6.824, 0.434, 10.865], [1.644, 3.34, 8.941], [6.424, 5.077, 6.335], [6.408, 0.127, 12.428], [7.643, 0.501, 13.434], [3.093, 2.19, 13.717], [9.451, 3.799, 11.726], [8.926, 6.031, 8.2], [8.643, 1.626, 9.138], [3.774, 10.405, 6.915], [2.581, 3.198, 12.576], [9.053, 5.346, 11.403], [4.245, 7.67, 8.147], [7.83, 5.786, 5.835], [4.898, 8.435, 10.544], [1.404, 4.589, 6.699], [1.186, 3.837, 13.109], [4.748, 8.252, 12.2], [8.938, 6.659, 6.69], [8.978, 0.225, 6.918], [3.489, 8.794, 12.969], [2.813, 1.052, 8.997], [10.308, 6.069, 10.71], [1.681, 1.947, 9.81], [0.515, 0.908, 9.749], [3.921, 5.692, 11.404], [8.663, 6.088, 12.772], [8.029, 9.513, 7.475], [7.998, 8.516, 17.136], [9.566, 1.528, 24.146], [4.318, 9.361, 23.045], [0.819, 7.922, 24.57], [6.066, 1.526, 24.147], [3.359, 0.112, 16.975], [9.566, 6.777, 24.145], [4.304, 9.599, 20.861], [2.568, 8.245, 22.753], [7.815, 9.364, 23.048], [2.567, 6.774, 24.142], [6.12, 1.906, 18.872], [0.813, 5.482, 24.512], [0.817, 4.111, 23.044], [9.586, 5.482, 20.442], [7.812, 5.484, 24.519], [2.546, 0.564, 20.428], [0.469, 8.087, 17.297], [7.818, 2.676, 24.572], [2.547, 9.724, 18.875], [6.067, 2.997, 22.757], [5.994, 9.705, 18.923], [7.818, 7.926, 24.573], [4.316, 7.922, 24.571], [7.815, 4.114, 23.046], [4.579, 0.813, 15.496], [7.636, 8.478, 19.076], [6.051, 0.501, 20.47], [0.576, 6.806, 20.295], [2.567, 2.994, 22.752], [4.314, 2.673, 24.571], [4.322, 8.302, 19.172], [7.812, 0.235, 24.521], [9.555, 0.275, 22.561], [7.839, 1.646, 20.831], [4.358, 6.823, 20.657], [0.819, 2.673, 24.57], [2.562, 0.27, 22.56], [2.56, 5.646, 20.359], [7.993, 6.824, 20.27], [4.373, 4.353, 20.919], [4.373, 3.088, 19.287], [0.837, 1.554, 20.308], [4.286, 1.681, 20.756], [9.16, 1.692, 18.614], [0.817, 9.361, 23.044], [9.565, 8.249, 22.757], [6.062, 0.274, 22.561], [0.813, 0.232, 24.514], [4.316, 4.112, 23.044], [2.563, 5.52, 22.559], [7.712, 9.63, 20.885], [6.068, 4.363, 18.851], [6.067, 6.774, 24.146], [6.061, 5.523, 22.559], [6.088, 5.776, 20.346], [2.631, 7.144, 18.925], [3.211, 1.616, 18.391], [4.317, 0.231, 24.516], [9.134, 4.546, 18.676], [6.068, 8.247, 22.757], [2.799, 4.321, 18.888], [9.554, 5.524, 22.56], [7.793, 2.991, 19.356], [9.593, 0.511, 20.402], [9.566, 2.998, 22.757], [2.567, 1.525, 24.144], [0.964, 8.39, 19.158], [4.316, 5.48, 24.515], [1.804, 10.32, 15.942], [7.79, 4.331, 20.942], [0.814, 4.409, 20.951], [1.638, 10.203, 12.303], [1.897, 7.705, 15.352], [10.303, 6.45, 14.913], [1.044, 9.49, 8.255], [7.023, 3.684, 16.118], [0.906, 9.617, 20.934], [6.215, 8.12, 15.592], [9.807, 10.309, 16.557], [9.432, 6.431, 17.284], [10.013, 9.728, 13.818], [4.136, 8.748, 17.047], [10.021, 1.743, 13.276], [5.988, 7.155, 18.76], [9.583, 9.445, 19.113], [0.746, 3.223, 18.753]]}, "structure_after_r2SCAN": {"cell_angstrom": [10.5, 10.5, 30.0], "elements": "Si O O O O O O Si O Si O O Si O Si Si O O O O O O O Si O Si Si Si O Si O O Si O Si O O O Si Si O O O O O O Si Si O O O O O O Si Si O O O O O Si Si O O O O Si O Si O Si O Hf Hf O Hf Hf Hf O O Hf Hf O O Hf Hf O Hf O O O O O O O Hf O Hf Hf O O O Hf O O O O O O Hf O O Hf O O O Hf O O O Hf O O O Hf O Hf O O O O O O O Hf Hf O Hf Hf O O O O Ba Ba O Ba Ba O Ba Ba Ag O O O O O Ag", "tags": "000101010101000101100110101010011100000101101001111000110010110010111110122221212221221211212122211112212211221111111222222112211121212112212111111111111111111", "positions_angstrom": [[4.192, 7.309, 6.549], [10.113, 2.678, 7.225], [5.676, 0.878, 5.427], [3.774, 4.177, 11.947], [7.445, 2.252, 6.933], [4.879, 6.566, 12.382], [2.158, 2.069, 6.704], [9.249, 5.817, 14.294], [2.629, 6.923, 6.322], [4.768, 1.886, 14.076], [1.363, 6.406, 8.65], [2.474, 6.171, 11.088], [7.486, 5.762, 8.884], [6.693, 7.176, 8.77], [5.198, 10.013, 6.246], [8.28, 0.346, 10.096], [8.448, 8.192, 6.683], [7.787, 5.301, 10.379], [9.431, 4.1, 14.296], [10.499, 6.681, 6.282], [5.989, 3.708, 5.559], [2.225, 2.15, 11.306], [1.164, 8.346, 10.45], [3.377, 1.341, 7.499], [6.177, 9.07, 12.616], [1.363, 6.176, 7.022], [9.166, 0.375, 12.971], [5.959, 2.256, 6.309], [5.621, 3.191, 14.265], [1.162, 3.162, 7.385], [6.44, 9.789, 7.267], [7.972, 6.039, 15.244], [1.208, 6.774, 10.281], [9.236, 0.078, 11.36], [8.837, 1.728, 7.53], [5.156, 6.067, 6.19], [8.263, 9.516, 9.086], [6.666, 4.734, 7.93], [5.213, 7.354, 9.387], [10.18, 3.35, 13.079], [4.788, 8.552, 5.643], [5.081, 1.024, 12.676], [4.798, 5.853, 9.941], [4.737, 2.256, 7.41], [6.793, 0.456, 10.753], [1.644, 3.34, 8.941], [6.424, 5.077, 6.335], [6.385, 0.182, 12.314], [7.593, 0.662, 13.3], [3.176, 2.268, 13.724], [9.464, 3.774, 11.683], [8.926, 6.031, 8.2], [8.643, 1.626, 9.138], [3.774, 10.405, 6.915], [2.635, 3.175, 12.513], [9.085, 5.328, 11.375], [4.245, 7.67, 8.147], [7.83, 5.786, 5.835], [4.879, 8.422, 10.54], [1.404, 4.589, 6.699], [1.242, 3.826, 13.009], [4.824, 8.209, 12.2], [8.938, 6.659, 6.69], [8.978, 0.225, 6.918], [3.616, 8.664, 13.081], [2.813, 1.052, 8.997], [10.354, 6.004, 10.667], [1.674, 1.93, 9.814], [0.471, 0.952, 9.66], [3.982, 5.66, 11.354], [8.734, 6.095, 12.733], [8.029, 9.513, 7.475], [8.263, 8.65, 16.945], [9.808, 1.585, 23.883], [4.56, 9.418, 22.782], [1.061, 7.979, 24.307], [6.309, 1.583, 23.884], [3.555, 0.121, 16.709], [9.808, 6.834, 23.882], [4.527, 9.659, 20.602], [2.81, 8.301, 22.49], [8.057, 9.421, 22.785], [2.809, 6.831, 23.879], [6.373, 1.965, 18.607], [1.055, 5.538, 24.249], [1.059, 4.167, 22.781], [9.841, 5.528, 20.199], [8.054, 5.541, 24.256], [2.772, 0.615, 20.204], [0.676, 8.149, 17.093], [8.06, 2.733, 24.309], [2.768, 9.808, 18.595], [6.309, 3.053, 22.494], [6.216, 9.765, 18.675], [8.06, 7.982, 24.31], [4.558, 7.979, 24.308], [8.057, 4.171, 22.784], [4.843, 0.853, 15.308], [7.88, 8.548, 18.872], [6.275, 0.566, 20.215], [0.841, 6.856, 20.067], [2.809, 3.051, 22.488], [4.557, 2.73, 24.308], [4.569, 8.361, 18.939], [8.054, 0.292, 24.258], [9.797, 0.332, 22.298], [8.071, 1.709, 20.594], [4.58, 6.876, 20.379], [1.061, 2.729, 24.307], [2.804, 0.327, 22.297], [2.797, 5.69, 20.083], [8.249, 6.872, 20.012], [4.604, 4.401, 20.624], [4.609, 3.146, 18.977], [1.085, 1.613, 20.048], [4.5, 1.738, 20.438], [9.392, 1.732, 18.383], [1.059, 9.417, 22.781], [9.807, 8.306, 22.494], [6.304, 0.33, 22.298], [1.055, 0.288, 24.251], [4.559, 4.168, 22.781], [2.805, 5.577, 22.296], [7.941, 9.703, 20.626], [6.312, 4.429, 18.563], [6.309, 6.831, 23.883], [6.303, 5.58, 22.296], [6.328, 5.821, 20.088], [2.859, 7.204, 18.608], [3.476, 1.72, 17.988], [4.559, 0.288, 24.253], [9.383, 4.574, 18.433], [6.31, 8.304, 22.494], [3.082, 4.442, 18.543], [9.796, 5.581, 22.297], [8.036, 3.036, 19.123], [9.833, 0.588, 20.171], [9.808, 3.055, 22.494], [2.809, 1.582, 23.881], [1.192, 8.454, 18.96], [4.558, 5.537, 24.252], [2.064, 10.295, 15.557], [8.024, 4.396, 20.676], [1.072, 4.454, 20.661], [1.779, 10.224, 12.952], [2.356, 7.224, 15.682], [10.638, 6.45, 14.659], [1.061, 9.47, 8.385], [7.196, 3.758, 15.958], [1.172, 9.674, 20.683], [6.51, 8.245, 15.443], [10.069, 10.398, 16.426], [9.648, 6.493, 17.167], [9.828, 9.757, 13.835], [4.378, 8.778, 16.804], [10.056, 1.748, 13.252], [6.238, 7.223, 18.519], [9.835, 9.498, 18.925], [1.041, 3.266, 18.384]]}, "run_times": ["melt and quench of 2 cells with the learned potential PET-MAD, 64 runs (159 atoms): 2,078 to 5,082 s each on 4 vCPUs (AMD EPYC, Intel Xeon).", "r²SCAN relaxation, 126 runs (159 atoms): 127 to 819 s each on 16 vCPUs (AMD EPYC, Intel Xeon).", "HSE06 single point, 4 runs (159 atoms): 568 to 1,014 s each on 16 vCPUs (AMD EPYC, Intel Xeon)."]}